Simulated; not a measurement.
{"molecule": "P4", "what": "The cross section and rate for the ionisation of tetraphosphorus by electrons, with its polarisability, in the gas", "formula": "P4", "smiles": "P12P3P1P23", "about": "Each species is calculated as one molecule in vacuum, in its lowest form found. Molecules are chosen to fill series, and some have never been made.", "series": ["The ions of the tetrahedral vapours of group 15, in the gas"], "method": {"structure": "The lowest form found of the neutral, a singlet, from starts that the learned potential OrbMol-v2 proposed. It was relaxed in ωB97X-D3(BJ), in PySCF.", "cross_section": "The binary-encounter-Bethe (BEB) model of Kim and Rudd (Phys. Rev. A 50, 3954), a formula with no fitted constant, on the binding and kinetic energies of Hartree–Fock orbitals from PySCF 2.15.1. Those are in def2-TZVP. The level with the largest share (96%) of the orbital that ωB97X-D3(BJ)'s ion lacks is moved to ωB97M-V's vertical ionisation energy, as is any that lies above that, and the others keep Hartree–Fock's energies, which are often too deep. The rates depend strongly on those levels, so they're rougher than the peak. It's the total over all the ions that a collision gives, but leaves out excitation followed by autoionisation. Orbitals of like energies are listed together. Atoms beyond Ne have that basis uncontracted, and SBKJC core potentials, after Huo and Kim (Chem. Phys. Lett. 319, 576). Ionisation from those cores is left out.", "on_G₀W₀'s_levels": "The same sum, on ωB97X-D3(BJ)'s orbitals in that basis, with their binding energies from PySCF's G₀W₀ (density-fitted, by analytic continuation), and with no level moved. Each estimates a band of the photoelectron spectrum, without spin–orbit coupling, though beyond about 20 eV a real band often breaks up into satellites. Levels that DFT puts deeper than 40 eV only keep DFT's energies, and are marked so. A level's make-up is Löwdin's, in the free atoms' orbitals.", "dipole_and_polarisability": "ωB97M-V without its VV10 term, in PySCF, with all electrons in x2c-TZVPPall and diffuse functions. The polarisability is the electronic part alone, from the dipole in small static fields."}, "checks_against_measurements": ["On 13 measured peak cross sections of main-group molecules (etchants, CO2 and halides of Si, Ga, Ge and Sn), BEB on Hartree–Fock's levels is off by a mean of 1.54 Å² (20.6%), and it misses the limits that were set beforehand (20% in values, 50% in their differences, and 85% of those with the right sign). Its mean signed error is -9.8%, and its largest is 3.71 Å². Its differences between related molecules are 38% off, and 10 of the 11 that are clearly not zero have the right sign. On those 13, BEB on G₀W₀'s levels is off by 22.7%, and misses the limits too. On 7 more (alcohols, oxides of nitrogen and C2H2), which are too few to judge, the two are off by 12.5% and 20.6%, or 16.1% and 19.5% with a rough value for SiMe4.", "The rates, and the cross sections away from the peak, aren't checked.", "On 240 measured photoelectron bands up to 20 eV, of 50 small closed-shell molecules with no metal (matched in order), G₀W₀ is off by a mean of 0.24 eV (1.6%) and at most 1.0 eV, which passes the limit of 3% that was set beforehand. On 58 measured first bands of closed shells, many with heavy atoms, G₀W₀ is off by a mean of 0.15 eV (1.3%) and at most 0.5 eV, which passes the limit of 3% that was set beforehand. Radicals' aren't checked.", "On 16 measured polarisabilities (of hydrides, halides, three metallocenes and OsO4), ωB97M-V is off by a mean of 0.31 Å³ (3.6%), which passes the limit of 6% that was set beforehand, as do its trends. Its mean signed error is -2.2%, and its largest is 0.93 Å³. Its differences between related molecules are 11% off, and 23 of the 23 that are clearly not zero have the right sign."], "vertical_ionisation_energy_eV": {"ωB97M-V": 9.52, "PBE0-D3(BJ)": 9.63, "r²SCAN-D4": 9.65, "B2GP-PLYP-D3(BJ)": 9.63, "CCSD(T)": 9.72}, "Hartree–Fock_orbitals_[binding_eV,kinetic_eV,electrons]": [[9.8, 16.1, 4, "moved to the ionisation energy"], [10.6, 15.6, 6], [12.7, 14.7, 2], [19.6, 11.4, 6], [29.1, 7.7, 2]], "BEB_cross_section_Å²": {"10 eV": 0.202, "12 eV": 1.73, "15 eV": 4.51, "20 eV": 7.95, "30 eV": 12.1, "50 eV": 14.4, "70 eV": 14.2, "100 eV": 12.9, "200 eV": 9.36, "500 eV": 5.11, "1000 eV": 3.01}, "its_peak": {"eV": 55, "Å²": 14.5}, "BEB_rate_coefficient_for_Maxwellian_electrons_m³_per_s": {"kT = 2 eV": {"value": 7.9e-16, "with_the_methods'_highest_and_lowest_ionisation_energies": [7.3e-16, 7.9e-16]}, "kT = 3 eV": {"value": 5.6e-15, "with_the_methods'_highest_and_lowest_ionisation_energies": [5.3e-15, 5.6e-15]}, "kT = 5 eV": {"value": 3e-14, "with_the_methods'_highest_and_lowest_ionisation_energies": [2.9e-14, 3e-14]}, "kT = 10 eV": {"value": 1.3e-13, "with_the_methods'_highest_and_lowest_ionisation_energies": [1.3e-13, 1.3e-13]}}, "on_G₀W₀'s_levels": {"G₀W₀_levels_[binding_eV,kinetic_eV,electrons,make-up]": [[9.6, 16.3, 4, "97% P 3p"], [10.5, 15.8, 6, "84% P 3p"], [12.1, 14.9, 2, "58% P 3p, 35% P 3s"], [17.2, 11.5, 6, "65% P 3s, 33% P 3p"], [24.8, 7.8, 2, "64% P 3s, 34% P 3p"]], "BEB_cross_section_Å²": {"10 eV": 0.154, "12 eV": 1.77, "15 eV": 4.66, "20 eV": 8.52, "30 eV": 13.0, "50 eV": 15.4, "70 eV": 15.1, "100 eV": 13.7, "200 eV": 9.87, "500 eV": 5.37, "1000 eV": 3.15}, "its_peak": {"eV": 54, "Å²": 15.4}, "BEB_rate_coefficient_for_Maxwellian_electrons_m³_per_s": {"kT = 2 eV": 8.1e-16, "kT = 3 eV": 5.8e-15, "kT = 5 eV": 3.2e-14, "kT = 10 eV": 1.4e-13}, "agreement": "Its first level, at 9.62 eV, is 1% above ωB97M-V's vertical ionisation energy. Its peak is 7% above that on Hartree–Fock's levels, and its rate at kT = 3 eV is 4% above theirs."}, "in_ωB97M-V": {"dipole_moment_D": 0.0, "mean_polarisability_Å³": 13.5}, "atoms_in_ωB97X-D3(BJ)_Å": "P 0.000 0.000 0.000; P -1.667 1.379 0.118; P -2.029 -0.756 0.070; P -1.151 0.154 1.829", "run_times": ["ωB97X-D3(BJ) relaxations of a neutral species, with its vibrations, and its single points in four functionals and with spin–orbit coupling, and its ions at that structure, its Hartree–Fock orbitals and its dipole in small fields, in PySCF (4 atoms): 113 s on 4 vCPUs (AMD EPYC).", "ωB97X-D3(BJ) single points of a neutral and its cation, with the neutral's Hartree–Fock orbitals and G0W0 levels, in PySCF (4 atoms): 31 s on 4 vCPUs (AMD EPYC)."]}